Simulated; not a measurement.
{"material": "amorphous In₁₄Sn₈Se₇₈", "nominal_atomic_percent": {"In": 14.0, "Se": 78.0, "Sn": 8.0}, "how_its_cells_were_made": "A learned potential (a NEP) cooled 6 melts of about 100 atoms (starting temperature 1200 K) at 0.7 K/ps, under 0.3 GPa, and another, PET-MAD, annealed them. VASP, in r²SCAN+rVV10 without spin, then relaxed each glass's atoms and volume at 0 K. The melts were cooled under a load, which was chosen to bring six trial glasses near their measured densities. So fast a quench leaves more disorder than a real glass has, and the composition may really crystallise or unmix.", "cell": "Number 2 of 6. One cell's values scatter about the glass's.", "atoms_in_the_cell": {"In": 14, "Se": 78, "Sn": 8}, "structure": {"method": "A learned potential's quench, last relaxed in r²SCAN+rVV10 by our DFT code.", "cubic_cell_side_angstrom": 14.322, "positions_angstrom": {"In": [[10.45, 5.64, 3.39], [9.78, 6.22, 11.83], [2.54, 7.24, 8.2], [7.98, 2.83, 4.73], [3.44, 10.69, 10.09], [11.76, 3.21, 5.76], [10.06, 0.73, 11.21], [2.04, 7.37, 4.69], [10.3, 13.27, 7.34], [6.17, 7.65, 9.26], [1.21, 4.17, 6.4], [7.0, 1.73, 8.25], [11.89, 11.47, 10.98], [0.56, 1.1, 3.97]], "Se": [[13.63, 12.37, 2.75], [6.5, 0.33, 13.81], [4.82, 7.53, 6.82], [2.8, 3.88, 0.85], [13.03, 6.22, 3.01], [4.71, 2.77, 0.02], [11.63, 13.74, 9.55], [0.44, 6.86, 6.72], [3.87, 5.82, 1.78], [12.23, 0.45, 5.93], [2.31, 0.6, 2.0], [10.49, 11.1, 5.95], [11.59, 2.97, 11.51], [9.36, 2.92, 7.22], [3.68, 7.02, 10.55], [12.1, 9.84, 7.06], [1.25, 5.11, 12.7], [2.26, 10.07, 7.85], [9.47, 9.21, 3.24], [13.13, 0.17, 2.04], [5.62, 2.29, 6.03], [9.96, 9.66, 13.83], [10.2, 14.1, 13.65], [9.64, 10.2, 10.54], [5.9, 10.32, 9.21], [3.92, 12.88, 6.57], [6.36, 9.54, 1.69], [9.68, 4.08, 13.27], [10.56, 10.53, 1.53], [10.86, 6.15, 9.47], [0.79, 9.02, 3.1], [4.53, 10.22, 0.36], [7.04, 1.3, 2.59], [8.14, 12.96, 13.69], [7.27, 5.43, 5.0], [3.67, 9.57, 4.16], [5.08, 13.78, 4.73], [8.62, 0.04, 5.36], [8.33, 8.19, 7.44], [6.71, 5.02, 8.83], [13.47, 3.38, 8.13], [13.97, 3.56, 4.22], [8.71, 14.1, 3.05], [2.16, 13.97, 12.37], [7.05, 10.71, 5.45], [12.95, 3.49, 0.68], [0.01, 5.55, 0.3], [0.75, 13.58, 9.16], [7.86, 12.98, 10.53], [11.12, 5.93, 5.94], [5.42, 8.18, 3.41], [12.86, 12.32, 13.23], [3.1, 4.47, 8.3], [2.01, 1.47, 6.2], [7.48, 7.53, 11.8], [7.67, 13.39, 8.18], [4.03, 12.75, 11.61], [2.4, 12.63, 2.38], [12.82, 8.55, 3.03], [0.69, 11.31, 13.17], [7.93, 4.81, 0.61], [10.3, 3.04, 3.39], [0.54, 12.7, 4.68], [13.52, 9.66, 10.03], [13.24, 2.28, 13.11], [4.32, 12.51, 0.93], [2.86, 8.85, 11.78], [4.69, 1.35, 9.48], [0.35, 9.2, 14.16], [1.41, 1.0, 10.66], [8.88, 7.2, 2.03], [3.19, 5.0, 4.57], [14.09, 5.88, 11.0], [8.12, 2.37, 10.62], [5.06, 3.71, 12.2], [6.09, 11.88, 3.7], [4.24, 7.08, 14.12], [11.34, 7.68, 13.48]], "Sn": [[13.63, 8.16, 12.06], [6.25, 5.76, 13.26], [4.74, 10.37, 6.74], [5.09, 4.82, 6.58], [8.81, 5.55, 7.23], [6.25, 0.58, 11.26], [10.53, 8.65, 8.76], [14.17, 1.02, 7.52]]}}, "density": {"method": "The volume that VASP's r²SCAN+rVV10 gave after the learned potential's quench.", "known_error": "It was about 4% under the measured density in 32 chalcogenide glasses and films.", "g_per_cm3": 4.93}, "thermal_conductivity": {"method": "Calculated by the harmonic theory of Allen and Feldman, in r²SCAN+rVV10 without spin, by our plane-wave PAW DFT code. That relaxed the cell's atoms again at its volume, to 0.003 eV/Å, and found its force constants by perturbation theory, at 300 eV and Γ. They were interpolated to 4×4×4 wavevectors. The long-ranged forces of the Born charges are left out in this cell, where the filled and empty levels at that k-point, which may be a defect's, lie within 0.5 eV, and the levels there are smeared by 0.05 eV. A mode's diffusivity sums its couplings to the others by the heat flux, and we gave that sum's delta function a Gaussian's standard deviation of 0.37 meV, which is four spacings of the lower half of the modes. The modes have Bose–Einstein statistics, and the structure is frozen at every temperature. Anharmonicity, the long free paths of sound waves, any electrons' heat and a film's interfaces are left out.", "known_error": "It usually reads low, and it failed its check on changes. For about 35 chalcogenide glasses and films at room temperature, it gave a median of about 0.75 of the measured value, and 0.6 to 1.15 for eight in ten. Most bulk selenides read about 0.7, as did Ge₂Sb₂Te₅, the best-measured film, while one laboratory's films and two Te-rich glasses mostly read high. It followed the changes among bulk Ge–Ga–Se glasses, but among like tellurides it did worse than assuming none. Other temperatures are unchecked, and many such glasses soften or crystallise below 600 K.", "at_300_k_w_per_m_k": 0.148, "along_x_y_and_z_at_300_k_w_per_m_k": [0.156, 0.155, 0.132], "by_temperature_w_per_m_k": {"100 K": 0.135, "150 K": 0.142, "200 K": 0.145, "250 K": 0.147, "300 K": 0.148, "400 K": 0.148, "500 K": 0.149, "600 K": 0.149}}, "run_times": ["r²SCAN+rVV10 relaxation, perturbation theory and Allen–Feldman sums in our DFT code (100 atoms): 925 s on 16 vCPUs (AMD EPYC)."]}